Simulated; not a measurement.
{"material": "perovskite SrTiO₃ with 1 Ge for Ti in 4 formula units, stress-free", "wanted": "its permittivity, soft modes and gap, as a capacitor's dielectric", "series": ["perovskite SrTiO₃ with n times 1 Ge for Ti, in the lowest arrangement found, stress-free: the share changes", "perovskite SrTiO₃ with n times 1 Ge for Ti, with its cations in a quasi-random order, stress-free: the share changes", "perovskite SrTiO₃ with 1 M for Ti in 4 formula units, stress-free: M changes"], "method": "Plane-wave PAW DFT in VASP 6.6.1 (a patched build, r10), at 0 K and without spin, in a neutral periodic cell, Sr₄Ti₃GeO₁₂. It has a cutoff of 600 eV, mostly the GW potentials, a correction for Pulay stress, and 16 k-points, moved a quarter of a step off Γ. The learned potential PET-MAD searched for distortions from 34 shaken starts, and PBEsol relaxed its lowest minimum. Each functional relaxed the atoms and the lattice itself, and went on downhill wherever a vibration at Γ was unstable, alone or with a strain, whose stiffness was taken from the learned potential. So only distortions with this cell's period were tried. Force constants are by central differences: along all 57 directions in PBEsol, and along the soft and polar ones (13 in r²SCAN+rVV10 and 15 in the LDA) in the others, with PBEsol's between the rest. Optical permittivities and Born charges are by perturbation theory, which VASP doesn't have for meta-GGAs. So each permittivity that is labelled r²SCAN+rVV10 has that functional's structure and forces, but PBEsol's optical part and Born charges on that structure. For fields of 1 MV/cm, the atoms are relaxed at fixed strain under the field's forces on their zero-field Born charges, with the symmetry that the field leaves. Gaps are on a finer mesh through Γ. A hybrid's is for the r²SCAN+rVV10 structure, as PBEsol's gap there plus the hybrid's change from it on a coarse mesh. The dielectric-dependent hybrid is PBE0 with its share of exact exchange set to 1 over PBEsol's mean optical permittivity there. In r²SCAN+rVV10 the force on an atom of Ge has a numerical ripple as it crosses the real-space grid. That was measured by sliding the whole crystal rigidly, at one k-point, and taken off the force constants, though some of it remains in the structure and in the values in a field. ", "definitions": "Permittivities are relative and at fixed strain, for one domain with classical ions at 0 K, and have no part from moving walls, hopping defects or carriers. a, b and c are the conventional axes of the ideal perovskite structure, as this cell deforms them. Where it shears them, values along a, b and c are along the three perpendicular directions that lie nearest to them. A mean is a third of the trace. A numerical range is for every force constant being 0.1 eV/Å² stiffer or softer, and a permittivity is given as over a value where a direction that carries a dipole is too flat to resolve. The permittivity between two fields is the change in electric displacement over the change in field, each applied to the relaxed cell. An axis's soft mode is the lowest transverse vibration that gives at least a tenth of the ions' permittivity along it, or else the one that gives most. Where several give about a tenth, a slight change in the forces can change which that is. A negative frequency is an imaginary one. A polar distortion is one that allows a polarisation which the ions on their ideal sites wouldn't, and may be only a dopant's off-centring. Shifts are from the nearest ideal sites, less the anions' mean shift. Their polarisation has no part from the electrons, and includes that of the atoms that move around a dopant or vacancy, which isn't ferroelectricity. Space groups hold within 0.012 Å, and coordinations are Hoppe's effective ones. A cell's framework is the bonds of the cations on Ti's sites, up to 1.3 times each one's mean length. The cell counts as its phase while it keeps most of the ideal framework's bonds, gains few others, and keeps roughly its shape, so it may be tilted, distorted, or rebuilt around a dopant.", "known_errors": ["Against measurements, where the first method is judged by marks that were set beforehand. In these checks alone, a cell with any polar distortion counts as having a 1/ε of 0, since none of the measured crystals is ferroelectric.", "1/ε of titanates and KTaO₃ at room temperature, in r²SCAN+rVV10, PBEsol and the LDA: 5 values are off by a mean 46%, 61% and 32%, or with signs −43%, −61% and −12% (mark 20%). That misses. Scored again afterwards, with each polar cell's own permittivity: 5 values are off by a mean 36%, 42% and 32%, or with signs −33%, −41% and −12%.", "1/ε of rutile, titanates and BaZrO₃ under 50 K, in r²SCAN+rVV10, PBEsol and the LDA: 6 values are off by a mean 32%, 49% and 31%, or with signs −27%, −49% and −2.7% (mark 20%). That misses.", "1/ε between undoped oxides or their axes, in r²SCAN+rVV10, PBEsol and the LDA: 20 changes are off by 23%, 24% and 26% of their mean size (mark 50%); the sign is right in 20, 20 and 20 of 20 (mark 80%). That passes. Scored again afterwards, with each polar cell's own permittivity: 20 changes are off by 24%, 26% and 26% of their mean size; the sign is right in 20, 19 and 20 of 20.", "1/ε with doping or alloying, in rutile, perovskites and MgO, where Al in rutile has only a sign, in r²SCAN+rVV10, PBEsol and the LDA: 7 changes are off by 132%, 122% and 136% of their mean size (mark 50%); the sign is right in 8, 5 and 7 of 10 (mark 80%). That misses. Scored again afterwards, with each polar cell's own permittivity: 7 changes are off by 62%, 72% and 63% of their mean size; the sign is right in 8, 6 and 7 of 10.", "Whether a crystal, alloy or strained film is ferroelectric when cold, in r²SCAN+rVV10, PBEsol and the LDA: it's right in 17, 15 and 17 of 19 (mark 80%). That passes.", "SrTiO₃'s permittivity between ±1 MV/cm at room temperature, from a fit that is probably extrapolated, and which of two directions in rutile a field lowers more, in r²SCAN+rVV10, PBEsol and the LDA: 1 value is off by 39%, 54% and 17%, or with signs 39%, 54% and 17% (mark 30%); the sign is right in 1, 1 and 1 of 1 (mark 100%). That misses.", "Undoped oxides' soft modes at room temperature, in r²SCAN+rVV10, PBEsol and the LDA: 11 values are off by a mean 17%, 27% and 15%, or with signs −14%, −27% and −9% (mark 15%). That misses.", "Undoped oxides' lattice constants at room temperature, in r²SCAN+rVV10, PBEsol and the LDA: 12 values are off by a mean 0.2%, 0.3% and 1.2%, or with signs −0.2%, −0.3% and −1.2% (mark 0.5%). That passes.", "Undoped oxides' optical permittivity, which for the first method is PBEsol's on its structure, in r²SCAN+rVV10, PBEsol and the LDA: 7 values are off by a mean 15%, 16% and 15%, or with signs 15%, 16% and 15% (mark 10%). That misses.", "Undoped oxides' gaps, mostly optical ones, in HSE06, the dielectric-dependent hybrid, r²SCAN+rVV10, PBEsol and the LDA: 18 values are off by a mean 8%, 6%, 29%, 42% and 40%, or with signs −2.6%, 3.0%, −29%, −42% and −40% (mark 10%); 11 changes are off by 38%, 20%, 38%, 48% and 43% of their mean size (mark 50%); the sign is right in 10, 11, 10, 9 and 10 of 11 (mark 80%). That passes.", "Undoped SrTiO₃ is slightly ferroelectric here in r²SCAN+rVV10 and PBEsol, but not in the LDA, so a change that undoes this can raise its permittivity. The real crystal isn't polar even when cold, because of its ions' quantum motion, which is left out here.", "A ferroelectric cell's permittivity is that of one frozen domain. So a dopant or strain that makes it more polar can lower it here, and yet raise it at room temperature, by bringing the Curie point nearer. No such permittivity has a check against measurements.", "A finer k-mesh moved a soft mode's force constant by up to 0.1 eV/Å² in rutile, anatase and SrTiO₃, which is about 3% of a permittivity of 100, and 30% of one of 1,000. Equivalent axes can differ by as much. Four cases were repeated whole on finer meshes, which moved their gaps by under 1%.", "In the first 63 repeats in Quantum ESPRESSO, with other potentials, PBEsol's 1/ε differed by a median 3%. Soft crystals differed more: KTaO₃'s permittivity was about 330 here and 2,500 there, and BaO's 109 and 75.", "A doped cell is one arrangement, and not an average over them. So the arrangement, and the cell's shape, can decide the sign of a change, and of a trend with the share.", "The learned potential slightly favours polar forms. Of the first 135 cells that were searched again from another seed, two ended lower, by 1 and 4 meV per formula unit. "], "static_permittivity_along_a_b_c": {"r²SCAN+rVV10": [160, 160, 109], "PBEsol": [257, 257, 130], "LDA": [119, 119, 82.4]}, "mean_static_permittivity": {"r²SCAN+rVV10": 143, "PBEsol": 215, "LDA": 107}, "optical_permittivity_along_a_b_c": {"PBEsol on the r²SCAN+rVV10 structure": [5.75, 5.75, 5.72], "PBEsol": [5.74, 5.74, 5.73], "LDA": [5.72, 5.72, 5.71]}, "along b (the most polarisable axis in PBEsol)": {"static_permittivity's_numerical_range": {"r²SCAN+rVV10": [148, 173], "PBEsol": [227, 298], "LDA": [112, 126]}, "permittivity_between_fields_of_±1_MV_per_cm": {"r²SCAN+rVV10": 111, "PBEsol": 129, "LDA": 97.9}, "polarisation_gained_in_each_field_uC_per_cm2": {"r²SCAN+rVV10": [9.75, 9.75], "PBEsol": [11.36, 11.36], "LDA": [8.58, 8.58]}, "energy_stored_in_each_field_J_per_cm3": {"r²SCAN+rVV10": [4.1, 4.1], "PBEsol": [4.31, 4.31], "LDA": [3.87, 3.87]}}, "soft_mode_along_a_b_c_per_cm": {"r²SCAN+rVV10": [100, 100, 122], "PBEsol": [77, 77, 111], "LDA": [104, 104, 139]}, "its_share_of_the_ions'_permittivity": {"r²SCAN+rVV10": [0.8, 0.8, 0.78], "PBEsol": [0.89, 0.89, 0.8], "LDA": [0.47, 0.47, 0.66]}, "the_cell's_lowest_and_highest_optical_vibration_per_cm": {"PBEsol": [45, 823]}, "gap_eV": {"r²SCAN+rVV10": 2.35, "PBEsol": 2.01, "LDA": 2.04, "HSE06": 3.49, "dielectric-dependent hybrid": 3.54}, "dielectric-dependent_hybrid's_share_of_exact_exchange": 0.174, "space_group": {"r²SCAN+rVV10": "P4/m", "PBEsol": "P4/m", "LDA": "P4/m"}, "a_b_c_A": {"r²SCAN+rVV10": [3.869, 3.869, 3.875], "PBEsol": [3.862, 3.862, 3.878], "LDA": [3.825, 3.825, 3.846]}, "angles_deg": {"r²SCAN+rVV10": [90.0, 90.0, 90.0], "PBEsol": [90.0, 90.0, 90.0], "LDA": [90.0, 90.0, 90.0]}, "volume_per_formula_unit_A3": {"r²SCAN+rVV10": 58.01, "PBEsol": 57.83, "LDA": 56.25}, "mean_polar_shift_of_Ti_along_a_b_c_A": {"r²SCAN+rVV10": [0.0, 0.0, 0.0], "PBEsol": [0.0, 0.0, 0.0], "LDA": [0.0, 0.0, 0.0]}, "mean_angle_at_the_anions_that_join_octahedra_deg": {"r²SCAN+rVV10": 176.8, "PBEsol": 174.7, "LDA": 173.9}, "what_explains_them_in_r²SCAN+rVV10": {"by_element": {"Sr": {"mean_bond_A": 2.731, "shortest_bond_A": 2.665, "coordination": 11.8, "largest_shift_A": 0.02, "mean_PBEsol_born_charge_along_a_b_c_e": [2.56, 2.56, 2.57]}, "Ge": {"mean_bond_A": 1.904, "shortest_bond_A": 1.902, "coordination": 6.0, "largest_shift_A": 0.0, "mean_PBEsol_born_charge_along_a_b_c_e": [5.37, 5.37, 5.34]}, "Ti": {"mean_bond_A": 1.947, "shortest_bond_A": 1.931, "coordination": 6.0, "largest_shift_A": 0.0, "mean_PBEsol_born_charge_along_a_b_c_e": [6.88, 6.88, 6.84]}, "O": {"largest_shift_A": 0.12, "mean_PBEsol_born_charge_along_a_b_c_e": [-3.02, -3.02, -3.01]}}, "framework's_bonds": {"ideal": 24, "lost": 0, "new": 0}, "valence_edge": {"over_the_mean_potential_at_the_oxygen_cores_eV": 122.28, "elements'_shares": {"O": 0.99}}, "conduction_edge": {"over_the_mean_potential_at_the_oxygen_cores_eV": 124.63, "elements'_shares": {"Ti": 0.96}}}, "changes": {"from": "perovskite SrTiO₃, stress-free", "1000 over the mean static permittivity": {"r²SCAN+rVV10": 5.5, "PBEsol": 1.6, "LDA": 7.9, "methods_agree_on_the_sign": "yes"}, "the permittivity between fields of ±1 MV/cm along the most polarisable axis": {"r²SCAN+rVV10": -128.0, "PBEsol": -138.0, "LDA": -97.1, "methods_agree_on_the_sign": "yes"}, "the gap, in eV": {"r²SCAN+rVV10": -0.03, "PBEsol": -0.11, "LDA": 0.06, "HSE06": 0.0, "dielectric-dependent hybrid": 0.12, "methods_agree_on_the_sign": "no"}}, "r²SCAN+rVV10_structure": {"cell_A": [[3.869, 3.869, 0.0], [3.869, -3.869, 0.0], [0.0, 0.0, -7.751]], "fractional_positions": {"Sr": "0.0000 0.0000 0.5023; 0.0000 0.0000 0.9977; 0.5000 0.5000 0.5023; 0.5000 0.5000 0.9977", "Ge": "0.0000 0.5000 0.7500", "Ti": "0.0000 0.5000 0.2500; 0.5000 0.0000 0.7500; 0.5000 0.0000 0.2500", "O": "0.0000 0.5000 0.5046; 0.0000 0.5000 0.9954; 0.2411 0.2488 0.7500; 0.5000 0.0000 0.5009; 0.2658 0.2662 0.2500; 0.5000 0.0000 0.9991; 0.2512 0.7411 0.7500; 0.2338 0.7658 0.2500; 0.7488 0.2589 0.7500; 0.7589 0.7512 0.7500; 0.7662 0.2342 0.2500; 0.7342 0.7338 0.2500"}}, "run_times": ["a search with the learned potential PET-MAD (20 atoms): 67 s on 16 vCPUs (AMD EPYC).", "PBEsol relaxation in VASP, 2 runs (20 atoms): 188 to 293 s each on 16 vCPUs (AMD EPYC).", "PBEsol forces on displaced atoms in VASP, 2 runs (20 atoms): 693 to 696 s each on 16 vCPUs (AMD EPYC).", "r²SCAN+rVV10 relaxation in VASP, 2 runs (20 atoms): 1,175 to 1,304 s each on 16 vCPUs (AMD EPYC, Intel Xeon).", "PBEsol permittivity and Born charges by perturbation theory in VASP, 2 runs (20 atoms): 567 to 794 s each on 16 vCPUs (AMD EPYC).", "r²SCAN+rVV10 forces on displaced atoms in VASP, 2 runs (20 atoms): 709 to 805 s each on 16 vCPUs (AMD EPYC, Intel Xeon).", "r²SCAN+rVV10 forces on a crystal that slides across the grid in VASP (20 atoms): 297 s on 16 vCPUs (AMD EPYC).", "r²SCAN+rVV10 relaxation under constant forces in VASP (20 atoms): 1,393 s on 16 vCPUs (AMD EPYC).", "r²SCAN+rVV10 levels on a fine mesh in VASP (20 atoms): 402 s on 16 vCPUs (AMD EPYC).", "PBEsol relaxation under constant forces in VASP (20 atoms): 212 s on 16 vCPUs (Intel Xeon).", "PBEsol levels on a fine mesh in VASP, 2 runs (20 atoms): 164 to 214 s each on 16 vCPUs (AMD EPYC).", "LDA relaxation in VASP (20 atoms): 276 s on 16 vCPUs (AMD EPYC).", "LDA forces on displaced atoms in VASP, 2 runs (20 atoms): 156 to 381 s each on 16 vCPUs (AMD EPYC).", "LDA permittivity and Born charges by perturbation theory in VASP (20 atoms): 706 s on 16 vCPUs (AMD EPYC).", "LDA relaxation under constant forces in VASP (20 atoms): 169 s on 16 vCPUs (AMD EPYC).", "LDA levels on a fine mesh in VASP (20 atoms): 152 s on 16 vCPUs (AMD EPYC).", "HSE06 single point in VASP (20 atoms): 451 s on 32 vCPUs (Intel Xeon).", "dielectric-dependent hybrid single point in VASP (20 atoms): 514 s on 32 vCPUs (AMD EPYC)."]}